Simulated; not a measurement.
{"formula": "SnSiSe3", "space_group": "P2_1/c", "property": "point defect", "of": {"defect": "Sn vacancy"}, "method": {"name": "r²SCAN+rVV10 supercell at one k-point, searched from several starting structures in PBEsol, corrected for its size, and set against HSE06's band edges", "program": "VASP 6.6.1, with our DFT code for the band edges and the permittivity, and pydefect 0.10.1 for the correction", "known_error": "This sort of defect wasn't checked systematically, but donors' levels deeper than 0.1 eV were 0.4 eV from measured ones on average, and anion vacancies' 0.6 eV, and localised holes were up to 0.8 eV too deep; formation energies were 0.5 eV off for Schottky and Frenkel pairs, nearly all in halides, and a like calculation of neutral oxygen vacancies was 0.8 eV off."}, "notes": ["Charges from +2 to −2 were calculated, in a supercell of 60 atoms whose images lie 10.9 Å apart. There, at one mean-value k-point, away from Γ, VASP relaxed 41 defect structures with PBEsol, and then, with r²SCAN+rVV10, the best at each charge that the defect held. A relaxation stops, often at its first step in the second functional, once it is predicted to gain under 4 meV more in the first or 8 meV in the second, and that gain is counted. One that runs out of steps may have up to 50 meV left. The size correction (after Kumagai and Oba) uses a static permittivity of 9 to 29 by axis.", "The remaining notes are on the crystal's structure and ground state.", "The gap in r²SCAN+rVV10 is typically 20 to 30% too narrow, by our tests."], "caution": "Some of these results are doubtful; see the notes after them.", "structure": {"cell": {"a": 7.502, "b": 10.893, "c": 7.007, "beta": 105.83}, "sites": [["Sn", "4e", 0.1307, 0.0617, 0.2821], ["Si", "4e", 0.3125, 0.7151, 0.4887], ["Se", "4e", 0.0481, 0.6756, 0.9072], ["Se", "4e", 0.23, 0.5156, 0.4224], ["Se", "4e", 0.5102, 0.7237, 0.8065]], "relaxed_in": "r²SCAN+rVV10", "starting_structure": "a calculated one from the Alexandria database"}, "values": {"host_band_gap_eV": 2.21, "stable_charges": [0, -1, -2], "further_charges_may_be_stable": true, "transition_levels": [{"charges": "0/-1", "above_valence_band_eV": null, "below_conduction_band_eV": null}, {"charges": "-1/-2", "above_valence_band_eV": 0.6, "below_conduction_band_eV": 1.61, "kind": "hole localised at the defect"}], "formation_energy_with_fermi_level_at_valence_band_top_eV": {"0": 1.45, "-1": 1.83, "-2": 2.43}, "formation_energy_with_fermi_level_in_mid_gap_eV": 0.22, "growth_for_these_energies": {"favours_the_defect": "most", "chemical_potentials_from_elements_at_0_K_eV": {"Sn": -0.58}, "in_equilibrium_with": ["the phases into which the crystal would decompose, in its place", "solid SnSe from the Materials Project", "solid SnSe₂ from the Materials Project"]}, "opposite_growth": {"chemical_potentials_from_elements_at_0_K_eV": {"Sn": -0.2}, "in_equilibrium_with": ["the phases into which the crystal would decompose, in its place", "elemental Si", "solid SiSe₂ (structure by analogy)", "solid SnSe from the Materials Project"], "adds_to_formation_energy_eV": 0.38}, "unpaired_electrons": {"0": 0, "-1": 1, "-2": 0}}, "ground_state": {"method": "r²SCAN+rVV10", "program": "our DFT code", "energy_above_hull_meV_per_atom": 10, "magnetic_order": "none"}, "notes_on_the_results": {"notes": ["Aligned by the mean electrostatic potential, HSE06's valence-band top lies 0.17 eV below r²SCAN+rVV10's, and its conduction-band bottom 0.19 eV above r²SCAN+rVV10's, whose gap is 1.84 eV with the supercell's settings. These values leave out spin–orbit coupling, which narrows the ground state's gap by 0.04 eV. Unless it is said below, a deep level stays put while those edges move, so its depth changes by that edge's shift.", "The level (0/−1) isn't settled, since if the localised hole comes out too deep, it comes out too near the valence band. The crossing (0/−2) doesn't depend on that, and lies 0.49 eV above the valence-band top. At the level (−1/−2) the hole is localised on and around one Se (one with 1 Si and 1 Sn neighbours). Its energy is taken from the orbital that it empties, in the distorted cell with that orbital filled, since r²SCAN would spread it out, and moves with the valence-band top from r²SCAN to HSE06. In our tests holes that spread this far over their neighbours came out 0.2 to 0.3 eV too deep in a cell of the usual size.", "At a charge of −2, its 5 nearest Se (at first 2.74 to 3.28 Å away) move by up to 0.1 Å outwards and 0.1 Å inwards. At a charge of 0, its 5 nearest Se (at first 2.74 to 3.28 Å away) move by up to 0.2 Å outwards and 0.5 Å inwards, and two Se have formed a bond of 2.41 Å. At a charge of +2, its 5 nearest Se (at first 2.74 to 3.28 Å away) move by up to 0.4 Å outwards and 0.5 Å inwards, and two Se have formed a bond of 2.40 Å. At a charge of −1 the defect has the localised hole. 35% of its orbital is on one Se, with 18% on one Sn and 8% on another Se nearby. The first Se's bond to Si, of 2.21 Å, lengthens by 0.06 Å, and its bond to Sn, of 2.75 Å, hardly changes.", "These energies put the crystal 10 meV per atom above its competing phases of other formulas, which is within the functional's error, so it is taken as level with them, which narrows the chemical potentials' range or fixes them.", "The following capture's numbers are only for information, and aren't settled, since the carrier is loosely trapped, and in GaN such a one's emission came out 0.8 eV too low. At a charge of −1 the defect can capture an electron from the conduction-band bottom, which frees 1.61 eV. The atoms then move, by 5.2 amu^½ Å in mass-weighted distance, and give 0.36 eV to phonons, so the emission peaks at 1.25 eV. Of that relaxation, 0.13 eV is the correction for the cell's size, mostly for the ions' polarisation beyond it. The motion and its forces are only those within the cell. By the forces that set off that motion, the phonons' mean energy is 25 meV, and so the Huang–Rhys factor is 14. That makes the band 0.23 eV wide at half its height in the cold, and 0.34 eV at 300 K. The two states' parabolas cross 1.1 eV up, which is the classical barrier to capture without light. Any error in HSE06's gap passes into these energies.", "At a charge of +2 at least one starting structure didn't settle, or rearranged the whole cell, and is left out. At a charge of 0 or above, the vacancy's holes can bond the anions around it in many ways. So further starting structures brought those anions together, or moved one towards the empty site. The most promising new structures, if any, were also relaxed in r²SCAN+rVV10, and count where it finds them clearly lower. A still lower one isn't ruled out.", "The energy at a charge of +2 turns on whether one of its orbitals shifts with a band edge from r²SCAN to HSE06, so neither that nor its levels are settled. Whether a charge more positive than 0 is stable isn't known, since that turns on an energy that this method can't give.", "These numbers aren't settled, and are only for information. With the Fermi level at the valence-band top, the formation energy came out at 1.37 eV at a charge of +2 and 1.52 eV at +1. Counted from the valence-band top, the runs put the level (+2/0) at 0.04 eV and the level (0/−1) at 0.38 eV.", "With the Fermi level less than 1.00 eV below the conduction-band bottom its energy is below zero, so it would form until it had pushed the Fermi level back.", "The charge −1 is stable by only 0.11 eV, which is within this method's error, so it may not be stable at all."]}, "run_times": {"this_property": ["Our DFT code, r²SCAN single point (20 atoms, 20 k-points): 14 s on 4 vCPUs (AMD EPYC).", "Our DFT code, r²SCAN single point (20 atoms, 90 k-points): 15 s on 16 vCPUs (AMD EPYC).", "Our DFT code, r²SCAN single point with band energies, 6 runs (20 atoms): from 10 s (20 k-points, bands at 15 k-points) to 21 s (20 k-points, bands at 62 k-points) on 16 vCPUs, summing to 86 s.", "Our DFT code, r²SCAN single point with band energies (20 atoms, 20 k-points, bands at 4 k-points): 18 s on 4 vCPUs (AMD EPYC).", "Our DFT code, HSE06 single point with band energies (20 atoms, 20 k-points, bands at 4 k-points): 3.2 min on 32 vCPUs (Intel Xeon).", "Our DFT code, r²SCAN DFPT Γ-point phonons, permittivity and Born charges with their ground state (20 atoms, 36 k-points, further k-points of its own for the field's response): 4.3 min on 16 vCPUs (Intel Xeon).", "pydefect, finite-size charge corrections, 40 runs: 2 to 6 s each on 4 vCPUs, summing to 1.8 min.", "Its runs, timed or not, include those on the perfect crystal, and any on an element, but not those behind its hull of competing phases."]}}